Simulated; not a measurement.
{"step": "MoCpN* → Mo(Cp)* + N*", "abbreviations": {"Cp": "cyclopentadienyl, C5H5"}, "face": "β-Mo₂N(001)", "about": "Part of a network of reactions for the thermal atomic layer deposition of Mo2N on itself. The slab was cut from the crystal at rev-vdW-DF2's lattice (a = 4.244, c = 7.987 Å), and is 10.3 Å thick, with its lowest 67% of atoms held and Mo and N outermost. In rev-vdW-DF2 it had the lowest surface energy of 12 endings with the film's own formula, of 8 low-index faces that aren't polar, each in its smallest cell. In rev-vdW-DF2's tests of this slab with Cl, CO and an adatom, a finer k-mesh than the energies' moved an energy of adsorption by up to 0.03 eV (1.3%), a wider cell (where the site was the same) by 0.01 eV (0.4%), and more held layers by 0.01 eV (0.6%), where the percentages are of those energies' mean size. In rev-vdW-DF2 3.5% of the bulk crystal's phonon modes are imaginary, down to 125i cm⁻¹, so it may distort, though this slab didn't. By that functional's static energies this ending would take up more N wherever the film is stable, so a lone fragment here binds to a face that would probably be partly covered. Vibrations are taken on a rigid slab, so by the reduced mass the stretch of a bond to one of its N, other than H's, can be a quarter or more too low. The film is taken to be this form of the crystal, though it may grow in another, or be amorphous.", "method": "Plane-wave PAW DFT in our DFT code. rev-vdW-DF2 made the structures and vibrations, from starts that learned potentials proposed, and r²SCAN+rVV10, optB88-vdW and RPBE are single points on those structures. optB88-vdW is close kin to rev-vdW-DF2, so their agreement shows little, and RPBE has no dispersion, so it binds large fragments too weakly. A star marks what is adsorbed. Each fragment is alone in its cell on a clean face, where a film that grows is crowded and rough. Energies are electronic, with no zero-point energy unless they say so. The slab is Mo72N36, with its lowest 72 atoms held, in a cell of 1.08 nm² by 27.5 Å, with a dipole correction. Its k-mesh is 2×2 shifted for structures and 3×3 shifted for energies, which are extrapolated from a Gaussian smearing of 0.2 eV. Each energy had a search for lower electronic states. rev-vdW-DF2's also tested for a magnet, and the other methods have spin only where it found one. Wavenumbers are with the slab held still, so by the reduced mass the stretch of a bond to one of its atoms is too low, by up to about half where that atom is much the lighter. Reactants and products are each at their lowest found, and apart, from runs that aren't among those timed here. Atoms count as bonded within 1.22 times the sum of their covalent radii plus 0.1 Å, and hollows of different stacking aren't told apart.", "search": "The learned potential PET-MAD began 18 scans and 40 guesses with the bonds half made, and refined the lowest, which it also tried at 24 other places. Another learned potential climbed from 32 copies of the lowest tops. DFT tried 4 of the lowest paths, and a lower one may exist. Moves between sites and conformers are taken to be faster than the step. One calculator jumped between all these structures, which is the likely cause of any warning on its trajectory's energy.", "known_errors": ["Against 15 barriers of small molecules on Ru, Rh, Ir and NiAl, derived from measurements (three are those of functionals that match molecular beams, one of them RPBE), the mean absolute error was 0.41 eV (46% of the mean size) in rev-vdW-DF2, 0.50 (55%) in r²SCAN+rVV10, 0.35 (39%) in optB88-vdW and 0.16 (18%) in RPBE. On average rev-vdW-DF2 put the 7 from the gas 0.56 eV (77%) too low, the 5 splittings on the surface 0.29 eV (31%) too low and the 3 recombinations 0.28 eV (22%) too high. In rev-vdW-DF2, 29 differences between them of over 0.2 eV (0.87 on average) were 58% off, and 86% had the right sign. So rev-vdW-DF2 missed our pass mark (0.2 eV and 25%, with differences under 50% off and 85% right in sign). RPBE met it. Trends between faces are barely tested. No measured case had a halogen, a precursor or a large ligand, or was on Mo or a silicide.", "In all 26 whole reactions that were checked against tabulated enthalpies (of metal halides, carbonyls and RuO₄), all four methods put the way from the gaseous precursor to the film too far uphill, by a mean 1.6 to 1.9 eV a molecule (47% to 57% of the mean size). Their spread doesn't show this error, and how it's shared among the steps is unknown.", "A random 162 steps were searched again on PET-MAD alone, about three times as hard and from another seed. In rev-vdW-DF2 its top was over 0.1 eV lower (about 14% of a typical barrier) in 24, and that much higher in 11. Only 10 of the lower ones were converged saddles that lead to the products, and those were at most 0.5 eV lower.", "As a test of the program alone, VASP made r²SCAN+rVV10 single points on the same structures for 1099 steps of smaller fragments without spin. Its barriers differed from our DFT code's by a mean 0.004 eV (0.6% of their mean size), and by at most 0.03."], "outcome": "The top is a saddle that was converged on DFT's forces, with a negative curvature along its mode. DFT relaxations from its two sides gave the structures before and after it. Those could stop at 0.05 eV/Å, so either may be a shelf and no true minimum.", "top_above_the_reactants_eV": {"rev-vdW-DF2": 0.58, "r²SCAN+rVV10": 0.56, "optB88-vdW": 0.53, "RPBE": 0.48, "range": "0.10 eV, 19% of their mean size (0.05 eV without RPBE)"}, "reaction_energy_eV": {"rev-vdW-DF2": 0.1, "r²SCAN+rVV10": 0.11, "optB88-vdW": 0.04, "RPBE": -0.05, "range": "0.16 eV, of values near zero (0.07 eV without RPBE)", "signs": "differ, but only by RPBE's"}, "rates": {"about": "By transition-state theory, at kT/h over the highest in free energy of the top and the two sides, with no tunnelling, diffusion or count of equivalent paths. Where two fragments meet, a constant is per site, and is to be multiplied by both coverages. The adsorbate's atoms vibrate harmonically on a rigid slab, with imaginary modes and those under 50 cm⁻¹ raised to that, which understates the entropy of what is loosely bound.", "°C": [200, 300, 400], "forward": {"rev-vdW-DF2_zero_point_change_to_the_top_eV": 0.01, "rev-vdW-DF2_prefactor_over_the_top_at_300_°C_per_s": "1.8e+13", "log10_rate_constant_per_s": {"rev-vdW-DF2": [7.0, 8.1, 8.9], "r²SCAN+rVV10": [7.2, 8.3, 9.0], "optB88-vdW": [7.6, 8.6, 9.3], "RPBE": [8.0, 9.0, 9.6], "range": [1.0, 0.9, 0.7], "range_without_RPBE": [0.6, 0.5, 0.4]}}, "backward": {"rev-vdW-DF2_zero_point_change_to_the_top_eV": -0.01, "rev-vdW-DF2_prefactor_over_the_top_at_300_°C_per_s": "4.4e+12", "log10_rate_constant_per_s": {"rev-vdW-DF2": [7.6, 8.5, 9.2], "r²SCAN+rVV10": [8.0, 8.8, 9.4], "optB88-vdW": [7.6, 8.5, 9.1], "RPBE": [7.1, 8.1, 8.8], "range": [0.9, 0.7, 0.6], "range_without_RPBE": [0.4, 0.3, 0.3]}}}, "in_rev-vdW-DF2": {"apart": {"MoCpN*": "Mo to 4 Mo; C to 1 Mo; N to 1 Mo", "Mo(Cp)*": "Mo to 4 Mo and 1 N", "N*": "N to 4 Mo"}, "along_the_path": {"before": {"eV_against_the_top_on_the_structures_mesh": -0.58, "parting_Mo1–N12_Å": 2.02, "bonded": "Mo to 4 Mo and 1 N; N to 2 Mo"}, "top": {"eV_against_the_top_on_the_structures_mesh": 0.0, "parting_Mo1–N12_Å": 2.81, "bonded": "Mo to 4 Mo and 1 N; N to 3 Mo"}, "after": {"eV_against_the_top_on_the_structures_mesh": -0.25, "parting_Mo1–N12_Å": 3.61, "bonded": "Mo to 4 Mo and 1 N; N to 4 Mo"}}, "at_the_top": {"bonds_to_the_slab_Å": {"Mo1–N(s)": [1.96], "Mo1–Mo(s)": [2.69, 2.73, 2.99, 3.0], "N12–Mo(s)": [1.94, 2.08, 2.42]}, "own_bonds_Å": {"Mo1–C2": 2.31, "Mo1–C4": 2.31, "C2–C4": 1.44, "Mo1–C6": 2.35, "C4–C6": 1.43, "Mo1–C8": 2.35, "C6–C8": 1.42, "Mo1–C10": 2.33, "C2–C10": 1.43, "C8–C10": 1.43}, "bader_charge_e": -0.79, "bader_charges_e": {"Mo1": 0.78, "C2": -0.14, "C4": -0.14, "C6": -0.13, "C8": -0.13, "C10": -0.14, "N12": -1.18}, "work_function_eV": {"clean": 4.15, "with_it": 3.86}, "d_band_centre_of_the_bonded_atoms_when_clean_eV": -0.31, "largest_move_of_a_slab_atom_Å": 0.37, "wavenumbers_cm-1": "150i 33 45 50 139 154 191 337 341 370 379 537 580 581 773 778 789 808 821 856 864 989 992 1042 1050 1100 1241 1336 1351 1404 1407 3136 3136 3147 3152 3159", "structure_Å": "Mo1 0.00 0.00 1.57; C2 1.40 -0.95 3.13; H3 2.14 -1.71 2.89; C4 1.62 0.47 3.15; H5 2.55 0.97 2.92; C6 0.41 1.09 3.61; H7 0.25 2.16 3.71; C8 -0.54 0.06 3.86; H9 -1.57 0.22 4.16; C10 0.06 -1.19 3.57; H11 -0.41 -2.17 3.65; N12 -2.70 0.21 0.82; Mo(s) 1.27 -1.49 -0.27; Mo(s) -1.78 1.49 -0.31; N(s) -0.24 0.03 -0.37; Mo(s) -1.95 -1.43 -0.22; Mo(s) 1.36 1.57 -0.20; Mo(s) -4.53 1.39 -0.23"}}, "run_times": ["a search for a fragment's poses with the learned potential PET-MAD (120 atoms): 883 s on 16 vCPUs (AMD EPYC).", "a search for a step's saddles with the learned potential PET-MAD (120 atoms): 1,850 s on 16 vCPUs (AMD EPYC).", "rev-vdW-DF2 search for a saddle and its ends in our DFT code, with the learned potential PET-MAD choosing the steps, 2 runs (120 atoms): 756 to 5,683 s each on 16 vCPUs (AMD EPYC, Intel Xeon).", "rev-vdW-DF2 relaxation of a slab in our DFT code (108 atoms): 56 s on 16 vCPUs (AMD EPYC).", "rev-vdW-DF2 single point on a slab in our DFT code, with a search for lower electronic states, 3 runs (108 to 120 atoms): 31 to 1,487 s each on 16 vCPUs (AMD EPYC, Intel Xeon).", "r²SCAN+rVV10 single point on a slab in our DFT code, with a search for lower electronic states, 2 runs (108 to 120 atoms): 227 to 389 s each on 16 vCPUs (AMD EPYC).", "optB88-vdW single point on a slab in our DFT code, with a search for lower electronic states, 2 runs (108 to 120 atoms): 63 to 95 s each on 16 vCPUs (AMD EPYC, Intel Xeon).", "RPBE single point on a slab in our DFT code, with a search for lower electronic states, 2 runs (108 to 120 atoms): 64 to 122 s each on 16 vCPUs (AMD EPYC, Intel Xeon).", "searches for saddles and their ends with a learned potential, and not DFT (120 atoms): 36 s on one shared H100.", "rev-vdW-DF2 force constants of an adsorbate by finite differences in our DFT code, 2 runs (120 atoms): 787 to 864 s each on 16 vCPUs (AMD EPYC)."]}